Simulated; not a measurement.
{"formula": "Sr2MgAg4In3", "space_group": "P-4m2", "property": "Bader charges", "method": {"name": "r²SCAN, with Bader's analysis of the density", "program": "our DFT code", "known_error": "In our tests on over 100 crystals, our DFT code's and VASP's mean charges of an element differed by 0.01 e in the median, and by about 0.3 e at most, in perchlorates, where our DFT code's match a calculation with all the electrons."}, "notes": ["Sites are numbered by element in the order of the structure's list, and are given only where an element's atoms differ by 0.05 e or more.", "A Bader charge is not an oxidation state: in a salt it's usually smaller, and in an alloy it also counts how the atoms share the space.", "Our own script averages the atoms' charges, and gives any maximum of the density on a bond between two like atoms of a non-metal or metalloid to those atoms.", "Electrons between the atoms, as in an electride, count as an atom's unless the density has a maximum there."], "values": {"mean_charges_e": {"Sr": 1.41, "Mg": 1.37, "Ag": -0.92, "In": -0.17}, "charges_of_unlike_sites_e": {"Ag1": -0.58, "Ag2": -0.56, "Ag3": -1.27, "In1": -0.31, "In2": -0.1}, "mean_basin_volumes_Å3": {"Sr": 21.4, "Mg": 9.4, "Ag": 29.4, "In": 27.9}}, "structure": {"cell": {"a": 4.661, "c": 11.663}, "sites": [["Sr", "2g", 0, 0.5, 0.2584], ["Mg", "1a", 0, 0, 0], ["Ag", "1c", 0.5, 0.5, 0.5], ["Ag", "1d", 0, 0, 0.5], ["Ag", "2g", 0, 0.5, 0.8647], ["In", "1b", 0.5, 0.5, 0], ["In", "2g", 0, 0.5, 0.6295]], "relaxed_in": "r²SCAN", "starting_structure": "a calculated one from the Alexandria database"}, "ground_state": {"method": "r²SCAN", "program": "our DFT code", "energy_above_hull_meV_per_atom": 66, "magnetic_order": "none"}, "run_times": {"this_property": ["Our DFT code, r²SCAN single point with Bader charges (10 atoms, 384 k-points): 46 s on 4 vCPUs (AMD EPYC)."]}}